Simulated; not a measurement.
{"title": "AsH₃(g) + H* → AsH₂* + H₂(g), at a surface P atom on H-covered In₀.₅Ga₀.₅P(001)-2×2", "sort": "exchange with a surface group", "process": "epitaxy on In₀.₅Ga₀.₅P from the vapour, or its doping, pretreatment or contamination", "equation": "AsH₃(g) + H* → AsH₂* + H₂(g)", "surface": "H-covered In₀.₅Ga₀.₅P(001)-2×2: rows of P dimers. One atom of each dimer bears H. The site is a surface P atom. In the equation, * marks a group on the surface.", "molecules": ["arsine"], "series": [{"series": "exchange with a surface group, as the crystal changes (reaction: AsH₃(g) + H* → AsH₂* + H₂(g); face: (001)-2×2; cover of the other sites: H; at a surface P atom)", "what_changes": "the crystal", "here": "In₀.₅Ga₀.₅P"}, {"series": "exchange with a surface group, as the reaction changes (crystal: In₀.₅Ga₀.₅P; face: (001)-2×2; cover of the other sites: H; at a surface P atom)", "what_changes": "the reaction", "here": "AsH₃(g) + H* → AsH₂* + H₂(g)"}], "method": {"slab": "The slab has 7 atomic layers, and was built at the weighted mean of the r²SCAN+rVV10 lattice constants of GaP and InP. Its atoms are in one fixed random arrangement, apart from the site's, and other arrangements would give other values. Its lowest two layers are held, as is the underside's ending of H on three dangling bonds in four. The top's reconstruction and cover were chosen, and weren't tested against others. For this record DFT relaxed all but the 28 held atoms of the slab's 72 (Ga₁₂In₁₂P₃₂H₁₆), in a periodic cell of 11.32 by 11.32 Å at 90° (1.28 nm²) that is 27.5 Å high.", "dft": "Plane-wave PAW DFT in our DFT code, with a cutoff of 510 eV (around which the plane waves fade out), a 2×2 mesh of k-points shifted from Γ by 0.5 and 0.5 of a step, Gaussian smearing of 0.02 eV and a dipole correction. Each gas is one molecule in a box, at the same cutoff. Structures were converged on r²SCAN+rVV10's own forces, to 0.03 eV/Å unless a doubt says otherwise, by our optimiser, in which a learned potential only chooses the next point. Each energy is then a single point with a search for lower electronic states, magnetic ones included. The values in HSE06-D3(BJ), rev-vdW-DF2, RPBE and ωB97M-V are such single points on r²SCAN+rVV10's structures, and not those methods' own minima or saddles. RPBE has no dispersion term, so can put a state that dispersion binds, as it does a large adsorbed molecule, far too high.", "search": "Paths were searched with the potential PET-MAD (PET-MAD-S 1.6, learned from r²SCAN without spin), with D3(BJ) added. From 1 choice of reacting atoms it relaxed 112 poses with the bonds half made, tried to climb from 16 of them to saddles, and drove the bonds from 10 other starts, and found 24 paths, repeats included. 3 of the lowest paths were then tried in DFT. The record gives one that runs downhill from the gas if there is one, and otherwise the lowest, preferring those without side reactions. Each saddle has a negative curvature in DFT, and was followed down on both sides. A lower path, or another reaction altogether, may exist. Any barrier between the gas and the path's start wasn't searched for in DFT.", "zero_point_terms": "They are harmonic, from the vibrations of 9 atoms at and around the reacting bonds, with all the others held. Each is for r²SCAN+rVV10's own states, and needn't suit a method whose value is between others. ", "warnings": "The optimiser's points go through the program's interface for dynamics, which can warn of a trajectory's energy whenever the search jumps to an unrelated structure. A real change of electronic state at a given structure shows against its single point, and is then listed as a doubt."}, "known_errors": ["This sort of step hasn't been checked against measurements. Where 17 of our saddles' energies from the gas were set against experiments, mostly for small molecules on silicon and metals, r²SCAN+rVV10 was off by 0.38 eV on average (70% of their mean size), and too low in 16. On the same structures the error was 0.30 eV (55%) in rev-vdW-DF2, 0.28 eV (51%) in RPBE.", "In 94 random steps of this kind, a second search with two to four times the tries found a path more than 0.1 eV lower, or one with no barrier, in 6, where barriers averaged 1.0 eV. Six slower ones hadn't ended, and neither search can find a mechanism that wasn't among its routes.", "On our structures, mostly of non-metals, VASP's single points repeated 133 of r²SCAN+rVV10's barriers to 0.008 eV on average (1% of their mean size), and 159 reaction energies to 0.012 eV (1%). A finer k-mesh moved such values by under 0.01 eV on average (under 1%), and by 0.17 eV at most.", "Energies are electronic ones, extrapolated to no smearing, with no zero-point, thermal or entropy terms and no spin–orbit coupling. They hold for this slab and coverage, and the slab's size wasn't varied for this case."], "reacting_bonds": {"site_and_mechanism": "the molecule's H atom bonds to the surface group's H atom, and the rest of the molecule stays on the surface", "bonds_to_form": ["H74–H71"], "bonds_to_break": ["As73–H74", "P4–H71"], "pairs_that_the_search_drew_together": ["As73–P4"]}, "outcome": "One saddle was found on the path.", "values": [{"quantity": "barrier", "definition": "The energy of the saddle less that of the adsorbed complex. The path itself starts 0.05 eV above the latter, and no barrier between those two was calculated.", "eV": {"r²SCAN+rVV10": 1.37, "HSE06-D3(BJ)": 1.48, "rev-vdW-DF2": 1.22, "RPBE": 1.33, "ωB97M-V": 2.0}, "agreement": "The slab's 4 methods with dispersion span 0.78 eV, or 57% of r²SCAN+rVV10's value.", "zero_point_term_to_add_eV": {"r²SCAN+rVV10": -0.06}}, {"quantity": "saddle's energy from the gas", "definition": "The energy of the saddle less that of the reactants apart. It's negative where the saddle lies below the gas's level.", "eV": {"r²SCAN+rVV10": 1.04, "HSE06-D3(BJ)": 1.01, "rev-vdW-DF2": 0.93, "RPBE": 1.48, "ωB97M-V": 1.6}, "agreement": "The slab's 4 methods with dispersion agree on the sign, and span 0.67 eV, or 64% of r²SCAN+rVV10's value. RPBE, without dispersion, has the same sign as r²SCAN+rVV10.", "zero_point_term_to_add_eV": {"r²SCAN+rVV10": -0.03}}, {"quantity": "reverse barrier", "definition": "The energy of the saddle less that of the path's end.", "eV": {"r²SCAN+rVV10": 0.67, "HSE06-D3(BJ)": 0.74, "rev-vdW-DF2": 0.69, "RPBE": 0.89, "ωB97M-V": 1.11}, "agreement": "The slab's 4 methods with dispersion span 0.44 eV, or 66% of r²SCAN+rVV10's value.", "zero_point_term_to_add_eV": {"r²SCAN+rVV10": 0.03}}, {"quantity": "largest rise", "definition": "Each method's own largest rise from one state to a later one, between the reactants and the products, among the states that it calculated. In r²SCAN+rVV10 it's from the adsorbed complex to the saddle.", "eV": {"r²SCAN+rVV10": 1.37, "HSE06-D3(BJ)": 1.48, "rev-vdW-DF2": 1.22, "RPBE": 1.48, "ωB97M-V": 2.0}, "agreement": "The slab's 4 methods with dispersion span 0.78 eV, or 57% of r²SCAN+rVV10's value.", "zero_point_term_to_add_eV": {"r²SCAN+rVV10": -0.06}}, {"quantity": "adsorption energy", "definition": "The energy of the adsorbed complex less that of the reactants apart. It's negative where the gas binds, before it reacts. Only places near the reacting sites were searched.", "eV": {"r²SCAN+rVV10": -0.33, "HSE06-D3(BJ)": -0.47, "rev-vdW-DF2": -0.29, "RPBE": 0.15, "ωB97M-V": -0.39}, "agreement": "The slab's 4 methods with dispersion agree on the sign, and span 0.18 eV, or 55% of r²SCAN+rVV10's value. RPBE, without dispersion, has the opposite sign to r²SCAN+rVV10.", "zero_point_term_to_add_eV": {"r²SCAN+rVV10": 0.04}}, {"quantity": "reaction energy", "definition": "The energy of the products apart less that of the reactants apart. It's negative where the step releases energy. The surface after was relaxed from this path's end, and may not be in its lowest form.", "eV": {"r²SCAN+rVV10": 0.41, "HSE06-D3(BJ)": 0.34, "rev-vdW-DF2": 0.28, "RPBE": 0.58, "ωB97M-V": 0.54}, "agreement": "The slab's 4 methods with dispersion agree on the sign, and span 0.26 eV, or 63% of r²SCAN+rVV10's value. RPBE, without dispersion, has the same sign as r²SCAN+rVV10.", "zero_point_term_to_add_eV": {"r²SCAN+rVV10": -0.12}}, {"quantity": "reaction energy to the lowest product found", "definition": "The same equation's energy, to the lowest product of a separate search over sites and conformers, which a learned potential proposed and DFT relaxed. No path to that product was calculated. This case's series take this value. In it P4 is bonded to P5, As73, Ga12 and In14; As73 is bonded to H75, H76 and P4.", "eV": {"r²SCAN+rVV10": -0.29, "HSE06-D3(BJ)": -0.39, "rev-vdW-DF2": -0.34, "RPBE": -0.04, "ωB97M-V": -0.23}, "agreement": "The slab's 4 methods with dispersion agree on the sign, and span 0.16 eV, or 55% of r²SCAN+rVV10's value. RPBE, without dispersion, has the same sign as r²SCAN+rVV10."}, {"quantity": "reaction energy before anything leaves", "definition": "The energy of the path's end less that of the reactants apart.", "eV": {"r²SCAN+rVV10": 0.37, "HSE06-D3(BJ)": 0.27, "rev-vdW-DF2": 0.24, "RPBE": 0.59, "ωB97M-V": 0.49}, "agreement": "The slab's 4 methods with dispersion agree on the sign, and span 0.25 eV, or 68% of r²SCAN+rVV10's value. RPBE, without dispersion, has the same sign as r²SCAN+rVV10.", "zero_point_term_to_add_eV": {"r²SCAN+rVV10": -0.06}}, {"quantity": "desorption energy of what leaves", "definition": "The energy of the products apart less that of the path's end. It includes the surface's relaxation afterwards, and no barrier to it was searched for.", "eV": {"r²SCAN+rVV10": 0.04, "HSE06-D3(BJ)": 0.07, "rev-vdW-DF2": 0.04, "RPBE": -0.01, "ωB97M-V": 0.05}, "agreement": "The slab's 4 methods with dispersion agree on the sign, and span 0.03 eV.", "zero_point_term_to_add_eV": {"r²SCAN+rVV10": -0.06}}], "rate_constants": {"about": "log₁₀ of rates in s⁻¹ over one saddle at one site, by harmonic transition-state theory. Each takes its method's energies, and r²SCAN+rVV10's quantum vibrations of the atoms that the zero-point terms cover, with those under 50 cm⁻¹ raised to that. The spread is that of the methods with dispersion. It isn't the whole error, since tunnelling, other paths, anharmonic motion and the other atoms' entropy are left out. None is given where a barrier is too low for the theory, or from a molecule that the method binds by under 3kT. They haven't been checked against measurements, and aren't rates of growth or etching.", "tables": [{"of": "From the gas over the saddle. It's for a free site and an ideal gas at 1 Torr, and holds while adsorbed molecules mostly desorb again. None is given where they would mostly fill the site. ", "rates": [{"celsius": 400, "log10_per_second": {"r²SCAN+rVV10": -5.6, "HSE06-D3(BJ)": -5.3, "rev-vdW-DF2": -4.8, "RPBE": -8.9, "ωB97M-V": -9.8}, "spread_in_decades": 5.0}, {"celsius": 550, "log10_per_second": {"r²SCAN+rVV10": -4.1, "HSE06-D3(BJ)": -3.8, "rev-vdW-DF2": -3.4, "RPBE": -6.7, "ωB97M-V": -7.5}, "spread_in_decades": 4.1}, {"celsius": 700, "log10_per_second": {"r²SCAN+rVV10": -3.0, "HSE06-D3(BJ)": -2.8, "rev-vdW-DF2": -2.4, "RPBE": -5.3, "ωB97M-V": -5.9}, "spread_in_decades": 3.5}]}, {"of": "From the adsorbed complex over the saddle. The molecule can desorb instead, so this doesn't rank gases by how readily they react. ", "rates": [{"celsius": 400, "log10_per_second": {"r²SCAN+rVV10": 1.8, "HSE06-D3(BJ)": 1.0, "rev-vdW-DF2": 3.0, "RPBE": null, "ωB97M-V": -2.9}, "spread_in_decades": 5.9}, {"celsius": 550, "log10_per_second": {"r²SCAN+rVV10": 3.6, "HSE06-D3(BJ)": 2.9, "rev-vdW-DF2": 4.5, "RPBE": null, "ωB97M-V": -0.2}, "spread_in_decades": 4.7}, {"celsius": 700, "log10_per_second": {"r²SCAN+rVV10": 4.8, "HSE06-D3(BJ)": 4.3, "rev-vdW-DF2": 5.6, "RPBE": null, "ωB97M-V": 1.6}, "spread_in_decades": 4.0}]}]}, "states": {"about": "All of these are r²SCAN+rVV10's, unless a key names another method. An atom's number is its place in the cell, and a bonded neighbour is any atom within about 1.3 times the sum of the covalent radii, which at a saddle can be a mere contact. Energies count from the surface before the step, with any arriving gas far away. An imaginary wavenumber is from DFT's curvature along a direction that the optimiser's model gave, so its size is a lower limit. Stiff vibrations are the harmonic ones above 1300 cm⁻¹, of the atoms around the reacting bonds alone. Bader's charges are left out where their basins were doubtful, and on a slab with covalent bonds between like atoms, where their signs can mislead. Löwdin's are on another scale, and are too positive by the electrons that their orbitals miss, as their mean shows. A slab's gap and edges are those of the whole thin slab at its k-points, surface states and underside included, so they aren't the material's own. Those points omit Γ, so they can overstate even the slab's gap, and serve only to compare states. Where a molecule has no bound empty level, its LUMO is a state of its box. The dipole is the whole cell's, and is positive where its positive end is on top.", "in_order": [{"state": "the surface before the step", "is": "a minimum", "lengths_Å": {"P4–H71": 1.41}, "stiff_vibrations_per_cm": [2398], "bonded_neighbours_Å": {"P4": "H71 1.41, P5 2.23, Ga12 2.43, In14 2.59", "H71": "P4 1.41"}, "loewdin_charges_e": {"P4": 0.12, "H71": 0.06, "mean of all atoms": 0.03}, "gap_eV": {"r²SCAN+rVV10": 1.76, "HSE06-D3(BJ)": 2.25}, "band_edges_from_the_vacuum_eV": {"r²SCAN+rVV10": {"highest_filled": -5.1, "lowest_empty": -3.34}, "HSE06-D3(BJ)": {"highest_filled": -5.35, "lowest_empty": -3.1}}, "dipole_e_Å": -0.21}, {"state": "the arriving gas", "is": "a molecule of AsH₃", "lengths_Å": {"As73–H74": 1.52}, "stiff_vibrations_per_cm": [2189, 2204, 2204], "bonded_neighbours_Å": {"As73": "H76 1.52, H75 1.52, H74 1.52", "H74": "As73 1.52"}, "loewdin_charges_e": {"As73": 0.09, "H74": 0.03, "mean of all atoms": 0.04}, "homo_lumo_gap_eV": {"r²SCAN+rVV10": 6.79, "HSE06-D3(BJ)": 6.85}}, {"state": "the adsorbed complex", "is": "a minimum off the path, the lowest that was found with the gas whole, which may lie at another site", "energy_eV": -0.33, "lengths_Å": {"As73–H74": 1.51, "As73–In15": 3.72, "As73–P5": 3.65}, "stiff_vibrations_per_cm": [2179, 2198, 2208, 2399], "bonded_neighbours_Å": {"P5": "P4 2.23, Ga13 2.37, Ga16 2.39", "In15": "P6 2.55, P24 2.58, P21 2.59, P7 2.60", "As73": "H74 1.51, H76 1.52, H75 1.52", "H74": "As73 1.51"}, "loewdin_charges_e": {"P5": -0.15, "In15": 0.28, "As73": 0.1, "H74": 0.04, "mean of all atoms": 0.03}, "gap_eV": {"r²SCAN+rVV10": 1.76, "HSE06-D3(BJ)": 2.26}, "dipole_e_Å": -0.13}, {"state": "the path's start", "is": "a minimum", "energy_eV": -0.28, "lengths_Å": {"H74–H71": 2.46, "As73–H74": 1.52, "P4–H71": 1.41, "As73–P4": 4.31}}, {"state": "the saddle", "is": "a saddle", "energy_eV": 1.04, "lengths_Å": {"H74–H71": 0.88, "As73–H74": 1.97, "P4–H71": 1.92, "As73–P4": 4.09}, "angles_deg": {"As73–H74–H71": 132, "P4–H71–H74": 161}, "imaginary_wavenumber_per_cm": 255, "stiff_vibrations_per_cm": [2145, 2173, 2207], "bonded_neighbours_Å": {"P4": "P5 2.24, Ga12 2.40, In14 2.54", "H71": "H74 0.88", "As73": "H76 1.52, H75 1.52, H74 1.97, P2 2.60", "H74": "H71 0.88, As73 1.97"}, "loewdin_charges_e": {"P4": -0.08, "H71": 0.07, "As73": 0.22, "H74": -0.05, "mean of all atoms": 0.03}, "gap_eV": {"r²SCAN+rVV10": 1.6, "HSE06-D3(BJ)": 2.02}, "dipole_e_Å": -0.14, "other_bonds_since_the_reactants": "P2–As73 formed"}, {"state": "the path's end", "is": "a minimum", "energy_eV": 0.37, "lengths_Å": {"H74–H71": 0.74, "As73–H74": 3.58, "P4–H71": 3.31, "As73–P4": 5.33}, "stiff_vibrations_per_cm": [2156, 2168, 4374], "bonded_neighbours_Å": {"P4": "P5 2.26, Ga12 2.38, In14 2.53", "H71": "H74 0.74", "As73": "H76 1.52, H75 1.52, P2 2.33", "H74": "H71 0.74"}, "loewdin_charges_e": {"P4": -0.17, "H71": 0.04, "As73": 0.16, "H74": 0.02, "mean of all atoms": 0.03}, "gap_eV": {"r²SCAN+rVV10": 1.56, "HSE06-D3(BJ)": 2.05}, "dipole_e_Å": -0.14, "other_bonds_since_the_reactants": "P2–As73 formed"}, {"state": "the surface after the step", "is": "a minimum", "lengths_Å": {"As73–P4": 5.39}, "stiff_vibrations_per_cm": [2146, 2161], "bonded_neighbours_Å": {"P4": "P5 2.27, Ga12 2.38, In14 2.53", "As73": "H76 1.52, H75 1.52, P2 2.33"}, "loewdin_charges_e": {"P4": -0.17, "As73": 0.16, "mean of all atoms": 0.03}, "gap_eV": {"r²SCAN+rVV10": 1.57, "HSE06-D3(BJ)": 2.06}, "band_edges_from_the_vacuum_eV": {"r²SCAN+rVV10": {"highest_filled": -4.82, "lowest_empty": -3.25}, "HSE06-D3(BJ)": {"highest_filled": -5.07, "lowest_empty": -3.01}}, "dipole_e_Å": -0.12, "other_bonds_since_the_reactants": "P2–As73 formed"}, {"state": "the leaving gas", "is": "a molecule of H₂", "lengths_Å": {"H74–H71": 0.74}, "stiff_vibrations_per_cm": [4429], "bonded_neighbours_Å": {"H71": "H74 0.74", "H74": "H71 0.74"}, "loewdin_charges_e": {"H71": 0.04, "H74": 0.04, "mean of all atoms": 0.04}, "homo_lumo_gap_eV": {"r²SCAN+rVV10": 10.91, "HSE06-D3(BJ)": 11.49}}]}, "structures": {"about": "Positions in Å of the reacting groups and the atoms that hold them, with the vacuum along +z. The slab is periodic in its plane, so two bonded atoms may be printed a cell apart. The minima and saddles are r²SCAN+rVV10's.", "the path's start": "P2 10.35 0.84 15.44; P4 6.30 4.96 15.09; P5 4.79 6.59 15.26; Ga12 5.47 2.98 13.94; In14 8.46 5.97 14.08; H71 6.50 4.60 16.44; As73 7.46 1.65 17.58; H74 6.33 2.62 17.88; H75 7.30 1.86 16.09; H76 8.50 2.74 17.67", "the saddle": "P2 10.35 0.87 15.20; P4 6.33 4.90 15.31; P5 4.83 6.56 15.32; Ga12 5.51 3.06 14.00; In14 8.35 5.91 14.13; H71 7.06 4.04 16.87; As73 8.86 2.12 16.94; H74 7.52 3.49 17.38; H75 8.18 2.36 15.60; H76 9.75 3.34 16.74", "the path's end": "P2 10.43 0.81 15.10; P4 6.33 4.87 15.47; P5 4.84 6.56 15.32; Ga12 5.55 3.13 14.05; In14 8.27 5.87 14.18; H71 7.58 4.01 18.41; As73 9.68 1.13 17.28; H74 7.90 3.71 19.01; H75 8.50 1.93 16.75; H76 10.49 2.40 17.49"}, "run_times": ["relaxations with the learned potential PET-MAD and D3(BJ) (72 atoms): 20 s on 8 vCPUs (AMD EPYC).", "search for the step's paths with the learned potential PET-MAD and D3(BJ), 2 runs (76 atoms): 2,077 to 2,105 s each on 16 vCPUs (AMD EPYC).", "r²SCAN+rVV10 relaxation in our DFT code, with the learned potential PET-MAD choosing the steps, 10 runs (72 to 76 atoms): 34 to 356 s each on 16 vCPUs (AMD EPYC, AMD EPYC 9755, Intel Xeon).", "r²SCAN+rVV10 single point in our DFT code, with a search for lower electronic states, 13 runs (72 to 76 atoms): 65 to 409 s each on 16 vCPUs (AMD EPYC, Intel Xeon).", "r²SCAN+rVV10 relaxation of a molecule in our DFT code, with the learned potential PET-MAD choosing the steps, 2 runs (2 to 4 atoms): 14 to 19 s each on 8 vCPUs (AMD EPYC, Intel Xeon).", "r²SCAN+rVV10 single point of a molecule in our DFT code, with a search for lower electronic states, 2 runs (2 to 4 atoms): 15 to 32 s each on 8 vCPUs (AMD EPYC, Intel Xeon).", "r²SCAN+rVV10 search for saddles and their ends in our DFT code, with the learned potential PET-MAD choosing the steps (76 atoms): 1,252 s on 16 vCPUs (Intel Xeon 6975P-C).", "search for the lowest product with the learned potential PET-MAD and D3(BJ), 2 runs (76 atoms): 112 to 137 s each on 16 vCPUs (AMD EPYC, Intel Xeon).", "rev-vdW-DF2 single point in our DFT code, with a search for lower electronic states, 2 runs (72 to 74 atoms): 47 to 62 s each on 16 vCPUs (AMD EPYC).", "RPBE single point in our DFT code, with a search for lower electronic states, 2 runs (72 to 74 atoms): 37 to 163 s each on 16 vCPUs (AMD EPYC, Intel Xeon).", "HSE06-D3(BJ) single point in our DFT code, with a search for lower electronic states (74 atoms): 21 s on one H100.", "ωB97M-V single point in our DFT code, with a search for lower electronic states (74 atoms): 49 s on one H100.", "rev-vdW-DF2 single point of a molecule in our DFT code, with a search for lower electronic states, 2 runs (2 to 4 atoms): 11 to 12 s each on 8 vCPUs (AMD EPYC, Intel Xeon).", "RPBE single point of a molecule in our DFT code, with a search for lower electronic states, 2 runs (2 to 4 atoms): 6 to 7 s each on 8 vCPUs (AMD EPYC, Intel Xeon).", "HSE06-D3(BJ) single point of a molecule in our DFT code, with a search for lower electronic states, 2 runs (2 to 4 atoms): 10 to 12 s each on 8 vCPUs (AMD EPYC, Intel Xeon).", "ωB97M-V single point of a molecule in our DFT code, with a search for lower electronic states, 2 runs (2 to 4 atoms): 36 to 37 s each on 8 vCPUs (AMD EPYC, Intel Xeon).", "HSE06-D3(BJ) single point in our DFT code, with a search for lower electronic states (72 atoms): 24 s on one H200.", "ωB97M-V single point in our DFT code, with a search for lower electronic states (72 atoms): 42 s on one H200.", "rev-vdW-DF2 single points on 4 structures in our DFT code, with a search for lower electronic states (76 atoms): 359 s on 16 vCPUs (Intel Xeon).", "RPBE single points on 4 structures in our DFT code, with a search for lower electronic states (76 atoms): 191 s on 16 vCPUs (AMD EPYC).", "HSE06-D3(BJ) single points on 4 structures in our DFT code, with a search for lower electronic states (76 atoms): 1,808 s on 16 vCPUs (AMD EPYC).", "ωB97M-V single points on 4 structures in our DFT code, with a search for lower electronic states (76 atoms): 5,996 s on 16 vCPUs (AMD EPYC).", "r²SCAN+rVV10 force constants by finite differences in our DFT code, 5 runs (72 to 76 atoms): 246 to 974 s each on 16 vCPUs (AMD EPYC, Intel Xeon).", "r²SCAN+rVV10 force constants by finite differences in our DFT code, 2 runs (2 to 4 atoms): 29 to 38 s each on 8 vCPUs (AMD EPYC, Intel Xeon)."]}